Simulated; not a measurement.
{"material": "amorphous SiO₂/largely crystalline HfO₂ with an oxide layer of 75% Lu and 25% Al", "family": "dipole layers between amorphous silica and largely crystalline hafnia", "design": {"dopant": "Al", "codopant": "Lu", "share": 75}, "added_cations_1e14_per_cm2": {"Al": 1.81, "Lu": 5.44}, "method": "Learned potentials made this structure. NEP89 quenched the two films, and PET-MAD relaxed them, and then, with every mass set to 25 u, melted the middle of the stack at 5000 K, held it at 3200 K for 4.5 ps, cooled it to 1400 K in 9 ps and then to 100 K, and relaxed it. r²SCAN at 500 eV (PAW, Γ point, dipole correction) then relaxed it for up to 12 steps, towards 0.12 eV/Å. Atoms tagged 0 stayed where the potentials put them, and those tagged 2 moved as one body. The undoped stacks' and crystalline oxides' values were calculated beforehand in the DFT code, with the same PAW files. A threshold shift is the vacuum step of a blank, which is the same stack with a layer of HfO₂, less this stack's.", "check_against_measurements": "This method missed its check: for six elements, differences between mean shifts were 0.32 V off, where 0.25 was allowed and predicting no change gives 0.44. That supports a large change's direction, and not its size. The other quantities are unchecked. Measured with Al alone, in other stacks: +40 mV for each 10¹⁴/cm² (Suarez-Segovia et al., IEEE Electron Device Letters), and +0.12 V for 0.56 nm of its oxide (Zheng et al., IEEE Transactions on Electron Devices, 2022). No measured shift was compared for Lu.", "limits": "There is no silicon channel, gate metal or fixed charge, and the layer was put at the interface by hand. The potentials have no explicit long-range electrostatics. PET-MAD's energies favour large dipoles more than r²SCAN's do, so it probably exaggerates differences between layers. The slab's free faces can set its gap. The melt's height is fixed by an assumed volume for each oxide, which the added thickness mostly repeats.", "note": "This is one small glass. Its step scatters from glass to glass by 0.6 to 1.2 V, depending on the layer, so only the mean of many is a prediction. A state's shares are as the DFT code divides it among the atoms, and another division would give other shares.", "zero_of_the_shifts": "The blank only adds HfO₂ to HfO₂, which should shift nothing, yet its vacuum step lies 0.26 ± 0.05 V from that of the stack with no layer, for an unknown cause. So the zero of these shifts is unsure by about that much, and those from the blank were mostly more negative than the measured ones. This layer's mean shift is negative from the blank and positive from the stack with no layer, so the calculation doesn't show which way it moves a threshold.", "threshold_shift_of_all_cells_V": {"mean": -0.116, "standard_error": 0.075, "cells": 128, "mean_from_the_stack_with_no_layer": 0.149}, "r2SCAN": {"vacuum_step_hafnia_less_silica_eV": -1.073, "slab_gap_eV": 4.287, "highest_filled_state_shares": {"O": 0.89, "Si": 0.03, "Hf": 0.0, "Lu": 0.08, "Al": 0.0}, "lowest_empty_state_shares": {"O": 0.51, "Si": 0.01, "Hf": 0.4, "Lu": 0.07, "Al": 0.01}, "threshold_shift_V": -0.316, "largest_force_left_eV_per_angstrom": 0.104, "dopants": {"Al": {"effective_coordination_number": 3.95, "oxygen_bond_angstrom": 1.767, "share_of_its_oxygens_on_Si": 0.75, "share_of_its_oxygens_on_Hf": 0.38}, "Lu": {"effective_coordination_number": 4.67, "oxygen_bond_angstrom": 2.177, "share_of_its_oxygens_on_Si": 0.46, "share_of_its_oxygens_on_Hf": 0.54}}, "Si_O_Si_bridges": 39, "oxygens_on_one_Si": 18, "O_O_bonds": 0}, "structure_from_the_learned_potentials": {"cell_angstrom": [10.5, 10.5, 29.0], "elements": "O O O Si O O Si Si O O O O O O Si O O Si Si O O O Si O O Si Si Si Si O O O Si Si O O O O O O O O O Si O Si O O O O O O Si Si Si O Si O Si O Si O O Si O Si Si O O O O O O O Hf O O O Hf O O O Hf O O O O Hf Hf Hf O Hf Hf Hf O Hf Hf O Hf O Hf Hf O O O Hf Hf O O O O O Hf O O O Hf O O O Hf Hf O Hf O Hf Hf O O O O O O O O O Hf O O O O O O O Lu O O O O O O O Lu Lu Lu O O Al Lu Lu O O O Al", "tags": "00101011101100111000011000001111010101111000110011001100011111110000110021212221121112122211212111211121221221111212221222212111111222112222121211111111111111111111", "positions_angstrom": [[1.993, 1.491, 8.852], [4.124, 2.274, 7.455], [0.841, 6.642, 12.461], [9.264, 4.665, 5.931], [8.578, 8.783, 9.769], [5.684, 2.677, 5.424], [4.689, 9.889, 9.482], [3.437, 3.754, 11.252], [8.35, 0.715, 10.417], [8.797, 4.752, 7.486], [7.336, 10.432, 13.078], [1.012, 5.791, 9.771], [2.145, 7.383, 7.915], [10.11, 0.345, 8.608], [6.39, 3.604, 12.36], [9.372, 8.556, 12.243], [3.582, 3.533, 9.66], [0.971, 0.713, 7.845], [4.201, 2.12, 5.85], [4.209, 0.537, 5.487], [8.827, 8.846, 5.941], [2.533, 10.359, 12.356], [8.721, 10.254, 9.178], [0.707, 1.694, 6.562], [6.186, 9.282, 5.92], [2.077, 8.446, 6.683], [9.853, 7.606, 6.25], [4.667, 9.713, 6.308], [3.547, 0.947, 11.77], [4.982, 8.278, 12.561], [8.92, 6.438, 10.597], [6.931, 4.924, 9.259], [0.854, 7.152, 8.88], [7.449, 5.78, 10.557], [7.365, 2.613, 7.555], [6.991, 2.276, 11.684], [4.688, 10.034, 7.897], [4.213, 8.41, 9.96], [1.404, 9.469, 14.498], [0.509, 8.205, 10.084], [2.722, 2.359, 11.785], [10.065, 7.369, 7.877], [2.804, 2.816, 5.276], [7.881, 3.848, 8.472], [4.077, 0.671, 10.252], [7.066, 2.634, 15.241], [1.689, 9.894, 7.287], [1.978, 3.761, 7.553], [0.18, 4.103, 11.753], [4.637, 4.888, 16.03], [3.549, 8.567, 6.007], [7.71, 10.076, 7.944], [5.42, 8.174, 11.073], [1.043, 5.428, 11.417], [2.926, 2.761, 8.422], [8.186, 3.61, 5.258], [1.425, 3.113, 6.168], [6.072, 9.727, 10.523], [8.606, 0.31, 13.972], [9.053, 9.513, 14.831], [3.512, 6.018, 16.202], [6.351, 6.95, 10.715], [8.204, 1.544, 15.001], [9.529, 7.978, 10.786], [9.304, 6.249, 5.514], [7.235, 2.443, 5.932], [7.643, 9.903, 6.333], [7.726, 0.898, 5.642], [8.887, 3.254, 9.538], [2.633, 5.044, 11.646], [0.268, 4.088, 5.598], [0.856, 7.983, 5.699], [8.305, 4.797, 23.69], [3.334, 1.682, 17.368], [1.761, 3.044, 23.314], [6.319, 9.57, 16.847], [8.303, 1.298, 23.685], [0.289, 10.046, 21.928], [9.676, 8.295, 22.215], [1.805, 3.181, 18.732], [3.728, 10.376, 15.186], [0.287, 3.047, 21.926], [6.13, 4.778, 17.357], [1.186, 6.303, 18.625], [9.496, 4.894, 20.055], [3.012, 10.052, 21.73], [4.283, 8.204, 19.942], [1.761, 10.046, 23.316], [1.762, 6.544, 23.309], [7.012, 6.545, 23.317], [7.036, 8.295, 19.288], [3.652, 2.977, 19.393], [4.428, 8.297, 22.212], [2.988, 9.883, 19.658], [3.056, 8.297, 23.682], [8.215, 10.172, 19.554], [8.222, 6.513, 19.662], [3.924, 4.863, 20.054], [7.008, 3.045, 23.314], [6.671, 0.716, 18.918], [5.513, 8.131, 18.012], [0.215, 5.82, 16.836], [0.613, 1.296, 23.742], [1.767, 8.301, 20.057], [3.056, 4.795, 23.68], [9.675, 1.296, 22.214], [1.928, 2.885, 16.55], [5.864, 8.299, 23.742], [5.537, 3.044, 21.924], [2.108, 5.12, 16.232], [0.987, 1.183, 15.99], [4.893, 3.912, 11.926], [5.328, 0.838, 17.51], [3.014, 6.547, 21.726], [9.663, 6.705, 15.392], [5.54, 6.547, 21.928], [4.423, 1.295, 22.214], [0.614, 4.798, 23.74], [9.294, 6.901, 17.945], [8.263, 10.046, 21.731], [7.011, 10.046, 23.314], [9.673, 4.796, 22.215], [8.306, 8.296, 23.688], [2.075, 10.012, 16.489], [0.615, 8.293, 23.74], [2.886, 6.584, 19.614], [0.308, 8.404, 18.638], [6.585, 3.49, 13.952], [1.417, 10.25, 18.467], [9.435, 8.324, 20.175], [3.416, 7.236, 15.192], [8.262, 6.546, 21.732], [0.29, 6.545, 21.92], [5.863, 4.795, 23.739], [9.496, 1.242, 20.001], [3.878, 6.658, 17.748], [4.426, 4.795, 22.21], [5.862, 1.295, 23.74], [3.009, 3.041, 21.727], [3.054, 1.297, 23.69], [4.064, 1.131, 20.041], [8.259, 3.049, 21.73], [2.835, 2.452, 14.688], [5.542, 10.047, 21.921], [3.399, 8.759, 13.785], [4.759, 1.114, 12.848], [9.214, 9.599, 17.912], [10.474, 3.839, 17.082], [7.443, 3.643, 16.427], [6.546, 6.854, 16.853], [7.428, 4.752, 11.843], [9.793, 1.079, 13.072], [10.211, 3.122, 19.211], [10.468, 7.94, 13.867], [1.281, 1.008, 13.783], [5.682, 1.776, 15.635], [6.703, 5.441, 19.133], [4.292, 1.439, 14.551], [8.252, 8.309, 16.432], [9.245, 2.671, 11.387], [1.132, 8.23, 16.798], [3.97, 9.697, 17.837], [5.265, 3.084, 18.21], [6.979, 0.502, 11.518]]}, "structure_after_r2SCAN": {"cell_angstrom": [10.5, 10.5, 29.0], "elements": "O O O Si O O Si Si O O O O O O Si O O Si Si O O O Si O O Si Si Si Si O O O Si Si O O O O O O O O O Si O Si O O O O O O Si Si Si O Si O Si O Si O O Si O Si Si O O O O O O O Hf O O O Hf O O O Hf O O O O Hf Hf Hf O Hf Hf Hf O Hf Hf O Hf O Hf Hf O O O Hf Hf O O O O O Hf O O O Hf O O O Hf Hf O Hf O Hf Hf O O O O O O O O O Hf O O O O O O O Lu O O O O O O O Lu Lu Lu O O Al Lu Lu O O O Al", "tags": "00101011101100111000011000001111010101111000110011001100011111110000110021212221121112122211212111211121221221111212221222212111111222112222121211111111111111111111", "positions_angstrom": [[1.993, 1.491, 8.852], [4.124, 2.274, 7.455], [0.712, 6.566, 12.431], [9.264, 4.665, 5.931], [8.588, 8.716, 9.724], [5.684, 2.677, 5.424], [4.631, 9.784, 9.472], [3.351, 3.68, 11.252], [8.362, 0.627, 10.443], [8.797, 4.752, 7.486], [7.083, 10.273, 13.043], [0.953, 5.765, 9.747], [2.145, 7.383, 7.915], [10.11, 0.345, 8.608], [6.259, 3.426, 12.35], [9.305, 8.538, 12.231], [3.595, 3.519, 9.661], [0.971, 0.713, 7.845], [4.201, 2.12, 5.85], [4.209, 0.537, 5.487], [8.827, 8.846, 5.941], [2.301, 10.258, 12.332], [8.738, 10.207, 9.17], [0.707, 1.694, 6.562], [6.186, 9.282, 5.92], [2.077, 8.446, 6.683], [9.853, 7.606, 6.25], [4.667, 9.713, 6.308], [3.352, 0.839, 11.775], [4.769, 8.206, 12.508], [8.86, 6.382, 10.667], [6.92, 4.913, 9.262], [0.854, 7.152, 8.88], [7.407, 5.684, 10.617], [7.365, 2.613, 7.555], [6.766, 2.118, 11.57], [4.688, 10.034, 7.897], [4.202, 8.264, 9.868], [1.126, 9.159, 14.44], [0.497, 8.171, 10.109], [2.603, 2.286, 11.682], [10.065, 7.369, 7.877], [2.804, 2.816, 5.276], [7.881, 3.848, 8.472], [3.944, 0.484, 10.292], [6.746, 2.353, 15.276], [1.689, 9.894, 7.287], [1.978, 3.761, 7.553], [0.079, 4.038, 11.708], [4.191, 4.548, 15.957], [3.549, 8.567, 6.007], [7.71, 10.076, 7.944], [5.334, 8.067, 11.061], [0.952, 5.358, 11.382], [2.926, 2.761, 8.422], [8.186, 3.61, 5.258], [1.425, 3.113, 6.168], [6.019, 9.608, 10.494], [8.298, 0.088, 14.033], [8.724, 9.233, 14.82], [3.073, 5.696, 16.121], [6.296, 6.828, 10.862], [7.842, 1.196, 15.171], [9.502, 7.924, 10.79], [9.304, 6.249, 5.514], [7.235, 2.443, 5.932], [7.643, 9.903, 6.333], [7.726, 0.898, 5.642], [8.843, 3.218, 9.556], [2.532, 4.972, 11.636], [0.268, 4.088, 5.598], [0.856, 7.983, 5.699], [7.802, 4.374, 23.636], [2.934, 1.387, 17.354], [1.258, 2.621, 23.26], [5.871, 9.188, 16.775], [7.8, 0.875, 23.632], [-0.214, 9.622, 21.875], [9.172, 7.871, 22.162], [1.309, 2.76, 18.703], [3.392, 10.132, 15.191], [-0.216, 2.623, 21.873], [5.633, 4.409, 17.347], [0.72, 5.928, 18.536], [8.99, 4.482, 19.981], [2.509, 9.629, 21.677], [3.81, 7.791, 19.883], [1.258, 9.622, 23.263], [1.258, 6.121, 23.256], [6.509, 6.122, 23.264], [6.575, 7.935, 19.247], [3.182, 2.557, 19.342], [3.924, 7.874, 22.159], [2.538, 9.466, 19.615], [2.552, 7.874, 23.629], [7.733, 9.773, 19.499], [7.767, 6.13, 19.605], [3.415, 4.454, 19.992], [6.505, 2.621, 23.261], [6.208, 0.33, 18.838], [5.067, 7.745, 17.962], [-0.254, 5.458, 16.748], [0.11, 0.873, 23.689], [1.3, 7.896, 19.99], [2.553, 4.371, 23.627], [9.172, 0.872, 22.161], [1.475, 2.55, 16.531], [5.361, 7.876, 23.689], [5.034, 2.621, 21.871], [1.659, 4.822, 16.137], [0.619, 0.804, 15.98], [4.777, 3.866, 11.996], [4.895, 0.455, 17.409], [2.511, 6.124, 21.673], [9.204, 6.35, 15.298], [5.037, 6.124, 21.874], [3.92, 0.871, 22.161], [0.111, 4.375, 23.686], [8.823, 6.518, 17.863], [7.76, 9.622, 21.678], [6.508, 9.622, 23.261], [9.17, 4.372, 22.162], [7.803, 7.872, 23.634], [1.692, 9.623, 16.458], [0.112, 7.869, 23.687], [2.409, 6.179, 19.556], [-0.152, 8.017, 18.563], [6.516, 3.22, 13.927], [0.986, 9.839, 18.4], [8.98, 7.904, 20.109], [3.06, 6.961, 15.144], [7.759, 6.122, 21.678], [-0.213, 6.122, 21.867], [5.36, 4.372, 23.686], [9.023, 0.825, 19.956], [3.41, 6.29, 17.685], [3.923, 4.372, 22.157], [5.358, 0.872, 23.687], [2.506, 2.618, 21.674], [2.551, 0.874, 23.637], [3.585, 0.718, 20.004], [7.756, 2.626, 21.677], [2.409, 2.175, 14.68], [5.039, 9.623, 21.868], [3.121, 8.506, 13.714], [4.487, 1.017, 12.916], [8.746, 9.208, 17.866], [10.054, 3.465, 16.987], [7.062, 3.367, 16.481], [6.082, 6.499, 16.784], [7.371, 4.55, 11.84], [9.456, 0.971, 13.194], [9.701, 2.71, 19.128], [10.162, 7.669, 13.914], [0.955, 0.691, 13.786], [5.311, 1.565, 15.62], [6.166, 5.18, 19.086], [3.907, 1.225, 14.562], [7.792, 7.937, 16.359], [9.083, 2.648, 11.435], [0.652, 7.858, 16.683], [3.519, 9.324, 17.778], [4.836, 2.735, 18.215], [6.946, 0.362, 11.46]]}, "run_times": ["melt and quench of 2 cells with the learned potential PET-MAD, 64 runs (164 atoms): 2,341 to 5,345 s each on 4 vCPUs (AMD EPYC, Intel Xeon).", "r²SCAN relaxation, 128 runs (164 atoms): 129 to 1,800 s each on 16 vCPUs (AMD EPYC, Intel Xeon).", "HSE06 single point, 4 runs (164 atoms): 453 to 1,175 s each on 16 vCPUs (AMD EPYC, Intel Xeon)."]}